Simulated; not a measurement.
{"formula": "K2PbBe2F8", "space_group": "R-3m", "property": "Seebeck coefficient against doping and temperature", "of": {"carriers": "electrons"}, "method": {"name": "Boltzmann equation at a constant relaxation time, on r²SCAN's bands with spin–orbit coupling", "program": "The DFT code and BoltzTraP2 26.3.1", "known_error": "In our only tests with gaps over 1 eV in r²SCAN, on three oxides and TiCoSb, whose gaps reach 2.2 eV, it fell short of all 14 measured coefficients, typically by a third."}, "notes": ["BoltzTraP2 interpolated the bands from 95 k-points that symmetry leaves distinct, and misses further points near the edges by about 1 meV.", "Each mass is that of one parabolic band with as many electrons and the same conductivity or Seebeck coefficient.", "The values without an axis are for grains of all orientations side by side.", "While one sign of carrier conducts, the coefficient depends on how the relaxation time changes with energy, and not on its length. The second set of values has scattering in proportion to the density of states, which in doped crystals missed measurements by more, nearly always falling short, and sometimes had the wrong sign.", "The highest power factor is sought among the dopings of 10¹⁷ to 10²¹ per cm³ that give the coefficient the carriers' own sign, and leave the Fermi level within 0.5 eV of the gap.", "Doping only moves the Fermi level in the static crystal's bands, which is crude at 10²¹ per cm³. Phonon drag and polarons are left out, and whether the crystal can be so doped or so heated isn't calculated.", "The remaining notes are on the crystal's structure and ground state.", "Without spin–orbit coupling, the gap in r²SCAN of a halide of Tl or Pb is typically about 10% too narrow.", "With spin–orbit coupling a gap in r²SCAN is usually too narrow, so it needn't be nearer the real one than the gap without."], "structure": {"cell": {"a": 5.401, "c": 20.465}, "sites": [["K", "6c", 0, 0, 0.2025], ["Pb", "3a", 0, 0, 0], ["Be", "6c", 0, 0, 0.403], ["F", "6c", 0, 0, 0.3279], ["F", "18h", 0.1566, 0.8434, 0.5717]], "relaxed_in": "r²SCAN", "starting_structure": "a measured one from the Crystallography Open Database"}, "values": {"net_doping_per_cm3": [1e+18, 1e+19, 1e+20, 1e+21], "seebeck_coefficient_microvolt_per_K": {"300 K": [-719, -521, -324, -137], "600 K": [-772, -573, -375, -174], "900 K": [-787, -588, -390, -186]}, "seebeck_coefficient_with_scattering_by_density_of_states_microvolt_per_K": {"300 K": [-655, -457, -261, -79], "600 K": [-734, -536, -338, -140], "900 K": [-764, -566, -367, -166]}, "seebeck_coefficient_by_axis_microvolt_per_K": {"a": {"300 K": [-722, -523, -326, -140], "600 K": [-775, -576, -378, -177], "900 K": [-790, -591, -392, -189]}, "c": {"300 K": [-712, -514, -317, -127], "600 K": [-761, -563, -364, -162], "900 K": [-777, -579, -380, -175]}}, "conductivity_over_relaxation_time_1e18_per_ohm_m_s": {"300 K": [0.0064, 0.064, 0.63, 5.1], "600 K": [0.0035, 0.035, 0.34, 3.0], "900 K": [0.0023, 0.023, 0.23, 2.0]}, "conductivity_over_relaxation_time_by_axis_1e18_per_ohm_m_s": {"a": {"300 K": [0.0072, 0.072, 0.71, 5.8], "600 K": [0.004, 0.04, 0.39, 3.5], "900 K": [0.0027, 0.027, 0.26, 2.4]}, "c": {"300 K": [0.0048, 0.048, 0.47, 3.7], "600 K": [0.0024, 0.024, 0.24, 2.0], "900 K": [0.0015, 0.015, 0.15, 1.3]}}, "fermi_level_above_the_conduction_band_bottom_eV": {"300 K": [-0.16, -0.1, -0.04, 0.03], "600 K": [-0.38, -0.26, -0.14, -0.02], "900 K": [-0.62, -0.44, -0.26, -0.07]}, "conductivity_mass_in_electron_masses": {"300 K": [4.4, 4.4, 4.5, 5.5], "600 K": [8.1, 8.1, 8.3, 9.5], "900 K": [12, 12, 12, 14]}, "seebeck_mass_in_electron_masses": {"300 K": [5.7, 5.7, 5.7, 5.3], "600 K": [4.3, 4.3, 4.3, 3.8], "900 K": [3.2, 3.2, 3.2, 2.8]}, "highest_power_factor_over_relaxation_time_1e10_W_per_m_K2_s": {"300 K": 10, "600 K": 9.2, "900 K": 7.1}, "doping_at_that_power_factor_per_cm3": {"300 K": 6e+20, "600 K": 8e+20, "900 K": 8e+20}, "seebeck_coefficient_at_that_power_factor_microvolt_per_K": {"300 K": -182, "600 K": -198, "900 K": -204}, "gap_of_these_bands_eV": 5.45}, "ground_state": {"method": "r²SCAN", "program": "dft", "energy_above_hull_meV_per_atom": 0, "magnetic_order": "none"}, "notes_on_the_results": {"notes": ["The bands have a gap of 5.45 eV, against a gap of 6.14 eV without spin–orbit coupling.", "Within 0.3 eV of their bottom, the conduction bands have minima at the zone-boundary point k = (0.5, 0, 0.5) (3 valleys). Here k is in the reciprocal axes of the conventional cell. Valleys with a barrier of under 15 meV between them count as one."]}, "run_times": {"this_property": ["r²SCAN+SOC single point with band energies, 2 runs (13 atoms, 108 k-points): 11 s (bands at 32 k-points) and 17 s (bands at 103 k-points) on 16 vCPUs (AMD EPYC).", "BoltzTraP2, band interpolation and Boltzmann transport (13 atoms, 8 bands, 95 irreducible k-points): 4 s on 4 vCPUs (AMD EPYC).", "BoltzTraP2, band interpolation and search for valleys (13 atoms, 8 bands, 95 irreducible k-points): 2 s on 4 vCPUs (AMD EPYC).", "Together these used 7.9 vCPU-minutes."]}}